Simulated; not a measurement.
{"formula": "NaFeGaH6", "space_group": "P312", "property": "band gap", "method": {"name": "HSE06, without phonons or spin–orbit coupling, but for the values that name the coupling", "program": "dft", "known_error": "In our tests on eight compounds of Cr, Fe, Co or Ni without moments, HSE06's gap was always wider than the measured one, by 0.5 to 2.3 eV, about as much as it lay above plain r²SCAN's."}, "notes": ["If this gap lies between the filled and the empty d levels of Fe, HSE06 may overstate it, since in pyrite it sets such levels over 1 eV farther apart than GW does (Zhang and Jiang, 2021, Front. Chem. 9, 747972).", "HSE06's band edges were sought on its k-mesh, at points where the ground state's bands lie at or near their edges, and where its own levels pointed to a narrower gap. So a place that symmetry doesn't fix is usually taken from those bands, and is only rough.", "Coordinates of k are in the reciprocal axes of the conventional cell."], "structure": {"cell": {"a": 4.271, "c": 5.131}, "sites": [["Na", "1a", 0, 0, 0], ["Fe", "1d", "1/3", "2/3", 0.5], ["Ga", "1f", "2/3", "1/3", 0.5], ["H", "6l", 0.0494, 0.3813, 0.306]], "relaxed_in": "r²SCAN", "starting_structure": "a calculated one from the Alexandria database"}, "values": {"band_gap_eV": 3.44, "gap_type": "direct", "valence_top_at": "near k = (0.33, 0.33, 0.46)", "conduction_bottom_at": "near k = (0.33, 0.33, 0.46)", "least_direct_gap_eV": 3.44, "band_gap_with_spin_orbit_eV": 3.4}, "ground_state": {"method": "r²SCAN", "program": "dft", "energy_above_hull_meV_per_atom": 49, "band_gap_eV": 1.69, "magnetic_order": "none"}, "notes_on_the_results": {"notes": ["The valence bands are as high at a point near k = (0.67, −0.33, 0.4), to within 0.01 eV.", "The gap with spin–orbit coupling is HSE06's, less the 0.04 eV that the coupling takes from the gap in r²SCAN on this structure."]}, "run_times": {"this_property": ["HSE06 single point with band energies (9 atoms, 135 k-points, bands at 6 k-points): 11 s on 16 vCPUs (AMD EPYC).", "r²SCAN+SOC single point with band energies (9 atoms, 150 k-points, with a search for the band edges over many further k-points): 12 s on 16 vCPUs (Intel Xeon).", "Together these used 6.1 vCPU-minutes.", "Of these, the runs added for a study of the band edges with spin–orbit coupling (methods run: r²SCAN+SOC) used 3.2 vCPU-minutes.", "A calculation may also rest on runs that weren't added for it."]}}